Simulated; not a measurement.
{"formula": "Ba2CrO3F", "space_group": "P4/nmm", "property": "refractive index and optical absorption", "method": {"name": "r²SCAN+U by independent particles, moved to HSE06's gap, without excitons, local fields, phonons or spin–orbit coupling", "program": "dft", "known_error": "We have no test on magnets, and in our tests on 54 other crystals with direct gaps over 1.2 eV, it missed the refractive index measured below the gap by 3% on average."}, "notes": ["In a magnet one shift for all transitions is crude, and those within an ion's own shell, which colour many such crystals, are missing.", "The onsets share the error of HSE06's gap. In our tests on 44 magnetic insulators of 3d metals, HSE06 missed the measured gap, mostly an edge of absorption, by 0.7 eV on average, and was usually too wide.", "The remaining notes are on the crystal's structure and ground state.", "In our tests on oxides, the gap in r²SCAN with a U missed measured ones by 0.5 eV on average, and was about as often too wide as too narrow.", "r²SCAN+U can choose the wrong magnetic order, or give one to a crystal that really has none."], "values": {"refractive_index_at_long_wavelengths": 1.94, "electronic_permittivity": 3.76, "refractive_index_at_589_nm": 1.98, "birefringence_at_long_wavelengths": 0.002, "birefringence_at_589_nm": 0.003, "abbe_number": 33, "onset_of_direct_absorption_at_1_per_μm_eV": 4.18, "onset_above_band_gap_eV": 0.2, "onset_of_direct_absorption_at_10_per_μm_eV": 4.68, "direct_absorption_at_589_nm_per_μm": 0, "efficiency_of_an_ideal_solar_cell_0.5_μm_thick_by_direct_absorption_percent": 0.0}, "structure": {"origin_choice": 2, "cell": {"a": 3.995, "c": 13.628}, "sites": [["Ba", "2c", 0.25, 0.25, 0.1043], ["Ba", "2c", 0.25, 0.25, 0.3772], ["Cr", "2c", 0.25, 0.25, 0.7657], ["O", "2c", 0.25, 0.25, 0.9049], ["O", "4f", 0.75, 0.25, 0.2511], ["F", "2c", 0.25, 0.25, 0.5839]], "relaxed_in": "r²SCAN+U (U = 1 eV on Cr)", "starting_structure": "a calculated one from the Open Quantum Materials Database"}, "ground_state": {"method": "r²SCAN+U", "program": "dft", "energy_above_hull_meV_per_atom": 0, "magnetic_order": "antiferromagnetic"}, "notes_on_the_results": {"notes": ["Every transition is moved up by 1.32 eV, which makes the least direct gap 3.98 eV, as in HSE06. That is also its band gap, to within 0.02 eV.", "The transition across r²SCAN+U's least direct gap is weak: its Kane energy 2|p|²/m is 0.01 eV, as a mean over polarisations (0.02 across c and 0.00 along c). That is summed over the 2 transitions within about 0.03 eV of the lowest. The first transition at that point whose mean Kane energy is 1 eV or more lies 1.84 eV higher.", "Some polarisation reaches 1 per μm at 4.16 eV, and at 4.25 eV all of them do, a spread of 0.10 eV. By axis, it is first reached at 4.16 eV across c and 4.25 eV along c.", "Up to 11 eV, the mean ε₂, smoothed by 0.1 eV, has peaks of 0.68 at 4.7 eV, 2.4 at 5.9 eV and 4.8 at 7.3 eV."]}, "run_times": {"this_property": ["HSE06 single point with band energies (28 atoms, 16 k-points, bands at 5 k-points, spin-polarised): 57 s on 16 vCPUs (Intel Xeon).", "r²SCAN+U single point with independent-particle optics (28 atoms, 100 k-points, 50-point k-mesh for the optics, 268 bands, k·p interpolation between the k-points, spin-polarised): 2.6 min on 16 vCPUs (Intel Xeon).", "r²SCAN+U single point with independent-particle optics (28 atoms, 100 k-points, 1 k-point for the optics, 106 empty bands, spin-polarised): 2.1 min on 16 vCPUs (Intel Xeon).", "Together these used 91 vCPU-minutes."]}}